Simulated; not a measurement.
{"fragment": "CH", "formula": "CH", "face": "Ru(10-15)", "about": "Part of a network of reactions for the thermal atomic layer deposition of Ru on itself. The slab was cut from the crystal at rev-vdW-DF2's lattice (a = 2.711, c = 4.276 Å), and is 7.2 Å thick, with its lowest 50% of atoms held. It has narrow (0001) terraces, between steps of both close-packed sorts. In rev-vdW-DF2's tests of this slab with Cl, CO and an adatom, a finer k-mesh than the energies' moved an energy of adsorption by up to 0.01 eV (0.6%), a wider cell (where the site was the same) by 0.01 eV (0.6%), and more held layers by 0.13 eV (7.0%), where the percentages are of those energies' mean size.", "method": "Plane-wave PAW DFT. rev-vdW-DF2 made the structures and vibrations, from starts that learned potentials proposed, and r²SCAN+rVV10, optB88-vdW and RPBE are single points on those structures. optB88-vdW is close kin to rev-vdW-DF2, so their agreement shows little, and RPBE has no dispersion, so it binds large fragments too weakly. A star marks what is adsorbed. Each fragment is alone in its cell on a clean face, where a film that grows is crowded and rough. Energies are electronic, with no zero-point energy unless they say so. The slab is Ru80, with its lowest 40 atoms held, in a cell of 1.35 nm² by 22.5 Å, with a dipole correction. Its k-mesh is 2×2 shifted for structures and 3×3 for energies, which are extrapolated from a Gaussian smearing of 0.2 eV. Each energy had a search for lower electronic states. rev-vdW-DF2's also tested for a magnet, and the other methods have spin only where it found one. Free molecules and solids were relaxed in rev-vdW-DF2 too, in cells and meshes of their own, and each method has one cutoff for them and the slab. Atoms count as bonded within 1.22 times the sum of their covalent radii plus 0.1 Å, and hollows of different stacking aren't told apart. Wavenumbers are with the slab held still, so by the reduced mass the stretch of a bond to one of its atoms is too low, by up to about half where that atom is much the lighter.", "search": "The learned potential PET-MAD relaxed 32 starts, which were made by docking it at random sites. It then tried 16 changes to the lowest. Another learned potential relaxed 48 more starts. DFT relaxed 3 of the proposed structures.", "known_errors": ["Against 9 binding energies of H, O and small molecules on Ru, Rh and Ir, derived from measurements, the mean absolute error was 0.33 eV (29% of the mean size) in rev-vdW-DF2, 0.49 (43%) in r²SCAN+rVV10, 0.33 (29%) in optB88-vdW and 0.29 (25%) in RPBE. In rev-vdW-DF2, all of them were too strong. RPBE's error is mostly that of NH₃ and two alkanes, which it binds too weakly or not at all. In rev-vdW-DF2, 7 differences between them of over 0.2 eV (0.61 on average) were 25% off, and 100% had the right sign. So rev-vdW-DF2 missed our pass mark (0.2 eV and 25%, with differences under 50% off and 85% right in sign). Trends between faces are barely tested. No measured case had a halogen, a precursor or a large ligand, or was on Mo or a compound.", "A random 75 early fragments were searched again, about three times as hard and from another seed. In rev-vdW-DF2 that found a state over 0.1 eV lower (3% of a mean formation energy) in 6 of them, by at most 0.8 eV. The larger ones among them had had about 50 to 65 starts on PET-MAD, where later ones have 112."], "formation_energy_eV": {"reaction": "CH4(g) → CH* + 1.5 H2(g)", "rev-vdW-DF2": 0.4, "r²SCAN+rVV10": 0.41, "optB88-vdW": 0.51, "RPBE": 0.87, "range": "0.47 eV, 86% of their mean size (0.11 eV without RPBE)", "signs": "agree"}, "in_rev-vdW-DF2": {"bonded": "C to 4 Ru", "bonds_to_the_slab_Å": {"C1–Ru(s)": [2.13, 2.13, 2.16, 2.16]}, "own_bonds_Å": {"C1–H2": 1.11}, "bader_charge_e": -0.59, "bader_charges_e": {"C1": -0.65, "H2": 0.05}, "work_function_eV": {"clean": 4.87, "with_it": 4.82}, "d_band_centre_of_the_bonded_atoms_when_clean_eV": -1.42, "largest_move_of_a_slab_atom_Å": 0.04, "wavenumbers_cm-1": "340 367 468 712 734 2899", "poses_and_their_eV_above_it_on_the_structures_mesh": [["C to 4 Ru", 0.0], ["C to 3 Ru", 0.18], ["C to 3 Ru", 0.24]], "structure_Å": "C1 0.00 0.00 0.12; H2 -0.51 -0.05 1.11; Ru(s) -0.45 -1.41 -1.46; Ru(s) -0.74 1.28 -1.46; Ru(s) 1.77 -1.16 -0.14; Ru(s) 1.48 1.51 -0.14"}, "run_times": ["a search for a fragment's poses with the learned potential PET-MAD (82 atoms): 217 s on 16 vCPUs (Intel Xeon).", "relaxations with a learned potential, and not DFT (82 atoms): 6 s on one shared H100.", "rev-vdW-DF2 relaxation of a slab, 4 runs (80 to 82 atoms): 45 to 89 s each on 16 vCPUs (AMD EPYC).", "rev-vdW-DF2 single point on a slab, with a search for lower electronic states, 3 runs (80 to 82 atoms): 29 to 781 s each on 16 vCPUs (AMD EPYC, Intel Xeon).", "r²SCAN+rVV10 single point on a slab, with a search for lower electronic states, 2 runs (80 to 82 atoms): 156 to 546 s each on 16 vCPUs (AMD EPYC, Intel Xeon).", "optB88-vdW single point on a slab, with a search for lower electronic states, 2 runs (80 to 82 atoms): 54 to 72 s each on 16 vCPUs (AMD EPYC).", "RPBE single point on a slab, with a search for lower electronic states, 2 runs (80 to 82 atoms): 37 to 54 s each on 16 vCPUs (AMD EPYC).", "rev-vdW-DF2 force constants of an adsorbate by finite differences in the DFT code (82 atoms): 668 s on 16 vCPUs (Intel Xeon)."]}